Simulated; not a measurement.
{"formula": "Ba2RhN", "space_group": "P4/mmm", "property": "band gap", "method": {"name": "HSE06, without phonons or spin–orbit coupling", "program": "dft", "known_error": "In our tests HSE06 left no gap in two magnets that are measured to have one of about 1 eV or more."}, "notes": ["The calculation keeps the crystal's symmetry, so it could miss a gap that needs orbitals or charges to order, or atoms to pair."], "caution": "The crystal's structure or ground state is in some doubt; see the notes after the results.", "values": {"band_gap_eV": 0.0}, "structure": {"cell": {"a": 5.654, "c": 3.792}, "sites": [["Ba", "2e", 0, 0.5, 0.5], ["Rh", "1a", 0, 0, 0], ["N", "1b", 0, 0, 0.5]], "relaxed_in": "r²SCAN+rVV10", "starting_structure": "a calculated one from the Alexandria database"}, "ground_state": {"method": "r²SCAN+rVV10", "program": "dft", "energy_above_hull_meV_per_atom": 5, "band_gap_eV": 0.0, "magnetic_order": "ferromagnetic", "kind_of_order_is_decided_in_this_method": false}, "notes_on_the_results": {"notes": ["Neither spin has a gap at the Fermi level in HSE06.", "The remaining notes are on the crystal's structure and ground state.", "The magnetic order is undecided, since no order with opposed spins was tried. DFT often gives a metal weak moments that the real one lacks, so this one's may not be real."]}, "run_times": {"this_property": ["HSE06 single point with band energies (4 atoms, 175 k-points, bands at 5 k-points, spin-polarised): 27 s on 16 vCPUs (AMD EPYC).", "PBEsol+U single point (4 atoms, 36 k-points, spin-polarised): 5 s on 4 vCPUs (AMD EPYC).", "HSE06 single point (4 atoms, 175 k-points, spin-polarised): 17 s on 16 vCPUs (AMD EPYC).", "Together these used 12 vCPU-minutes."]}}